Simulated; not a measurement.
{"formula": "SbO2", "space_group": "C2/c", "property": "electric field gradients and quadrupole couplings", "method": {"name": "r²SCAN", "program": "dft", "known_error": "In our tests on 74 crystals, 83 quadrupole couplings of various elements lay typically 10% from the measured ones, and within 25% four times in five, though small ones can be far off."}, "notes": ["The gradients are for atoms at rest. Vzz is the tensor's principal value of largest size. A coupling is the size of eQVzz/h, for the isotope's tabulated quadrupole moment Q (Stone, IAEA, INDC(NDS)-0833, 2021). A site's number counts its element's sites in the structure's order.", "Spin–orbit coupling is left out, which can move the gradients at and beside Sb. In our tests it moved some heavy elements' by next to nothing, and Bi's in Bi₂Se₃ by over half.", "The remaining notes are on the crystal's structure and ground state.", "The gap in r²SCAN is typically 20 to 30% too narrow, by our tests."], "values": {"sites": {"Sb1": {"Vzz_1e21_V_per_m2": 10.4, "asymmetry": 0.09, "Vzz_axis": "towards a neighbouring O", "isotope": "121Sb", "quadrupole_coupling_size_MHz": 136, "highest_NQR_line_MHz": 40.7}, "Sb2": {"Vzz_1e21_V_per_m2": -34.3, "asymmetry": 0.15, "Vzz_axis": "along b", "isotope": "121Sb", "quadrupole_coupling_size_MHz": 451, "highest_NQR_line_MHz": 135}, "O1": {"Vzz_1e21_V_per_m2": -10.3, "asymmetry": 0.6, "isotope": "17O", "quadrupole_coupling_size_MHz": 6.35, "highest_NQR_line_MHz": 1.8}, "O2": {"Vzz_1e21_V_per_m2": 12.0, "asymmetry": 0.59, "isotope": "17O", "quadrupole_coupling_size_MHz": 7.46, "highest_NQR_line_MHz": 2.11}}}, "structure": {"cell": {"a": 12.126, "b": 4.864, "c": 5.406, "beta": 104.22}, "sites": [["Sb", "4c", 0.25, 0.25, 0], ["Sb", "4e", 0, 0.2124, 0.25], ["O", "8f", 0.0938, 0.0876, 0.9657], ["O", "8f", 0.1924, 0.4484, 0.6761]], "relaxed_in": "r²SCAN", "starting_structure": "a measured one from the Crystallography Open Database"}, "ground_state": {"method": "r²SCAN", "program": "dft", "energy_above_hull_meV_per_atom": 0, "magnetic_order": "none"}, "notes_on_the_results": {"notes": ["By Löwdin's projections, Sb1's p orbital along the axis of Vzz holds 0.58 electrons, and the two across it 0.59 each on average; Sb2's p orbital along the axis of Vzz holds 0.77 electrons, and the two across it 0.50 each on average. These counts move charge from anions to cations, so they compare only between sites with like neighbours, and to about 0.03 electron. They can explain a change of tens of percent in a gradient, but no smaller one."]}, "run_times": {"this_property": ["r²SCAN single point with electric field gradients (12 atoms, 240 k-points): 7 s on 4 vCPUs (AMD EPYC).", "r²SCAN single point (12 atoms, 240 k-points): 10 s on 4 vCPUs (AMD EPYC).", "Together these used 68 vCPU-seconds."]}}